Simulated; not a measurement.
{"formula": "Lu2MoO6", "space_group": "I4_1/acd", "property": "electric field gradients and quadrupole couplings", "method": {"name": "r²SCAN", "program": "dft", "known_error": "In our tests on 74 crystals, 83 quadrupole couplings of various elements lay typically 10% from the measured ones, and within 25% four times in five, though small ones can be far off."}, "notes": ["The gradients are for atoms at rest. Vzz is the tensor's principal value of largest size. A coupling is the size of eQVzz/h, for the isotope's tabulated quadrupole moment Q (Stone, IAEA, INDC(NDS)-0833, 2021). A site's number counts its element's sites in the structure's order.", "Spin–orbit coupling is left out, which can move the gradients at and beside Lu. In our tests it moved some heavy elements' by next to nothing, and Bi's in Bi₂Se₃ by over half.", "The remaining notes are on the crystal's structure and ground state.", "The gap in r²SCAN is typically 20 to 30% too narrow, by our tests."], "caution": "Some of these results are doubtful; see the notes after them.", "structure": {"origin_choice": 2, "cell": {"a": 5.372, "c": 30.573}, "sites": [["Lu", "16d", 0, 0.25, 0.0361], ["Mo", "8a", 0, 0.25, 0.375], ["O", "16e", 0.2412, 0, 0.25], ["O", "32g", 0.1736, 0.0654, 0.8371]], "relaxed_in": "r²SCAN", "starting_structure": "a guess, made by putting other elements into another crystal's structure, and relaxing or resizing it with learned potentials"}, "values": {"sites": {"Lu": {"Vzz_1e21_V_per_m2": 13.9, "asymmetry": 0.5, "isotope": "175Lu", "quadrupole_coupling_size_MHz": 1175, "highest_NQR_line_MHz": 245}, "Mo": {"Vzz_1e21_V_per_m2": -12.8, "asymmetry": 0.0, "isotope": "95Mo", "quadrupole_coupling_size_MHz": 6.82, "highest_NQR_line_MHz": 2.05}, "O1": {"Vzz_1e21_V_per_m2": 1.08, "asymmetry": 0.58, "Vzz_axis": "at 89° to its shortest bond (to Lu)", "isotope": "17O", "quadrupole_coupling_size_MHz": 0.667, "highest_NQR_line_MHz": 0.189}, "O2": {"Vzz_1e21_V_per_m2": -3.45, "asymmetry": 0.92, "Vzz_axis": "at 86° to its shortest bond (to Mo)", "isotope": "17O", "quadrupole_coupling_size_MHz": 2.14, "highest_NQR_line_MHz": 0.573}}}, "ground_state": {"method": "r²SCAN", "program": "dft", "energy_above_hull_meV_per_atom": 23, "magnetic_order": "none"}, "notes_on_the_results": {"notes": ["By Löwdin's projections, O1's p orbital along the axis of Vzz holds 1.66 electrons, and the two across it 1.67 each on average; O2's p orbital along the axis of Vzz holds 1.67 electrons, and the two across it 1.58 each on average. These counts move charge from anions to cations, so they compare only between sites with like neighbours, and to about 0.03 electron. In our tests an imbalance of under 0.2 electron followed the gradient poorly.", "Where the asymmetry is near 1, Vzz's sign and axis say little.", "The remaining notes are on the crystal's structure and ground state.", "The crystal lies 23 meV per atom above another structure of this formula, one from the Materials Project in space group C2/c."]}, "run_times": {"this_property": ["r²SCAN single point with electric field gradients (36 atoms, 100 k-points): 19 s on 16 vCPUs (Intel Xeon).", "r²SCAN single point (36 atoms, 100 k-points): 31 s on 16 vCPUs (Intel Xeon).", "Together these used 13 vCPU-minutes."]}}